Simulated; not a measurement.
{"formula": "Ni9Pt2Sb", "space_group": "P4/mmm", "property": "Mössbauer parameters", "of": {"nucleus": "121Sb"}, "method": {"name": "r²SCAN", "program": "dft", "known_error": "In our tests its isomer shifts missed 16 measured ones by 0.5 mm/s on average, and its quadrupole couplings missed 83 measured ones of various elements, three of them Sb's, by 10% in the median."}, "notes": ["The parameters are for atoms at rest. Velocities are for the γ ray of 37.13 keV. The coupling is eQVzz, for the ground level's tabulated quadrupole moment Q of −543 mb (Stone, IAEA, INDC(NDS)-0833, 2021).", "The hyperfine field rests on the calculated magnetic order, leaves out its orbital and dipolar parts, and isn't given as a value. At Sb in Pd₂MnSb it was 15% too large (Phys. Rev. C 13, OSTI 7362589).", "The isomer shift is against InSb, from the density at the nucleus by a straight line that is fitted to the measured shifts of 16 sites. In our tests that line put InSb itself at +0.47 mm/s, and not at zero. How well it ranks similar crystals hasn't been tested.", "Spin–orbit coupling is left out, which can move the gradients at and beside Pt and Sb. In our tests it moved some heavy elements' by next to nothing, and Bi's in Bi₂Se₃ by over half.", "The gradients are those of the magnetic state, whose order, uneven filling of the orbitals or slight distortion can give a site a gradient or an asymmetry that the structure's symmetry forbids.", "The remaining notes are on the crystal's structure and ground state.", "r²SCAN can give a metal moments that are too large, or that the real one lacks, and can choose the wrong order."], "caution": "Some of these results are doubtful; see the notes after them.", "values": {"sites": {"Sb": {"isomer_shift_mm_per_s": 3.22, "quadrupole_coupling_mm_per_s": 0.05, "contact_hyperfine_field_T": null}}}, "structure": {"cell": {"a": 3.656, "c": 10.872}, "sites": [["Ni", "1a", 0, 0, 0], ["Ni", "2e", 0, 0.5, 0.5], ["Ni", "2g", 0, 0, 0.3341], ["Ni", "4i", 0, 0.5, 0.1704], ["Pt", "2h", 0.5, 0.5, 0.3371], ["Sb", "1c", 0.5, 0.5, 0]], "relaxed_in": "r²SCAN", "starting_structure": "a calculated one from the Alexandria database"}, "ground_state": {"method": "r²SCAN", "program": "dft", "energy_above_hull_meV_per_atom": 36, "magnetic_order": "ferromagnetic", "kind_of_order_is_decided_in_this_method": false}, "notes_on_the_results": {"notes": ["At Sb, a coarser mesh of k-points changes the quadrupole coupling by 0.04 mm/s.", "So its gradient, in 10²¹ V/m², isn't given as a value: Vzz = −0.125 along c and η = 0.", "At Sb the calculation gives a contact hyperfine field of +20.5 T, counted as positive along the crystal's net spin moment.", "By Löwdin's projections, Sb's valence shell holds 1.59 s and 3.68 p electrons, of which the p orbital along the axis of Vzz holds 1.23 electrons, and the two across it 1.22 each on average. These counts move charge from anions to cations, so they compare only between sites with like neighbours, and to about 0.03 electron. In our tests an imbalance of under 0.2 electron followed the gradient poorly. In a few test crystals an s electron was worth about −19 mm/s of shift, and a p electron +1.", "The remaining notes are on the crystal's structure and ground state.", "The magnetic order is undecided, since the lowest states are too close to rank with confidence."]}, "run_times": {"this_property": ["r²SCAN single point with electric field gradients, 2 runs (12 atoms, spin-polarised): 46 s (588 k-points) and 47 s (1,296 k-points) on 16 vCPUs (AMD EPYC).", "r²SCAN single point (12 atoms, 784 k-points, spin-polarised): 37 s on 16 vCPUs (AMD EPYC).", "Together these used 35 vCPU-minutes."]}}